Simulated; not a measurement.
{"formula": "NaCrSi2O6", "space_group": "C2/c", "property": "relaxed structure and ground state", "method": {"name": "RPBE", "program": "dft", "in_general": "The crystal is relaxed with density functional theory in a plane-wave PAW code, using RPBE, a GGA functional, with spin. DFT starts from a learned potential's guess (PET-MAD or PET-OMat) where that lies near the starting structure, and from the starting structure too where the guess goes far. A few collinear magnetic orders are tried wherever a moment survives, and the relaxation keeps the starting symmetry unless such an order lowers it. All this is at 0 K, for perfectly ordered crystals, without zero-point energy, spin–orbit coupling, a Hubbard U or long-range dispersion forces."}, "caution": "Some of these results are doubtful; see the notes after them.", "values": {"volume_Å3_per_atom": 11.2, "density_g_per_cm3": 3.37, "formation_energy_eV_per_atom": -2.299, "band_gap_eV": 1.71, "least_direct_gap_eV": 1.78, "magnetic_order": "ferromagnetic", "net_spin_moment_μB_per_formula_unit": 3.0, "largest_atomic_spin_moment_μB": 2.41}, "structure": {"cell": {"a": 9.82, "b": 8.898, "c": 5.387, "beta": 107.79}, "sites": [["Na", "4e", 0, 0.2015, 0.25], ["Cr", "4e", 0, 0.5951, 0.25], ["Si", "8f", 0.2089, 0.0907, 0.7696], ["O", "8f", 0.1135, 0.4209, 0.1353], ["O", "8f", 0.1389, 0.256, 0.7008], ["O", "8f", 0.1495, 0.007, 0.9921]], "relaxed_in": "RPBE", "starting_structure": "a measured one from the Crystallography Open Database", "before_relaxation": {"space_group": "C2/c", "cell": {"a": 9.572, "b": 8.709, "c": 5.268, "beta": 107.5}, "sites": [["Na", "4e", 0, 0.2001, 0.25], ["Cr", "4e", 0, 0.5923, 0.25], ["Si", "8f", 0.2074, 0.0918, 0.7657], ["O", "8f", 0.1137, 0.4216, 0.1366], ["O", "8f", 0.1395, 0.2589, 0.6967], ["O", "8f", 0.1471, 0.0095, 0.9908]]}}, "measured": ["Measured at an unlisted temperature: a = 9.572 Å, b = 8.709 Å, c = 5.268 Å and β = 107.50° (Origlieri et al., American Mineralogist 88, 1025, 2003; COD 9003044). The relaxed volume is 7.0% larger. In the measured cell, the relaxed fractional coordinates put every atom within 0.04 Å of its measured place."], "notes_on_the_results": {"notes": ["Relaxed NaCrSi₂O₆: space group C2/c, 20 atoms in the primitive cell, 11.20 Å³ per atom, 3.37 g/cm³", "Neighbours: Na has 8 O (6 at 2.42 to 2.48 and 2 at 2.89 Å). Cr has 6 O (2 at 1.98, 2 at 2.04 and 2 at 2.11 Å) [CrO₆ octahedron, angles 80 to 96°]. Si has 4 O (1 at 1.62, 2 at 1.66 and 1 at 1.67 Å) [SiO₄ tetrahedron, angles 105 to 117°]. O1 has 1 Si at 1.66 Å, 2 Cr at 2.04 and 2.11 Å and 1 Na at 2.42 Å. O2 has 1 Si at 1.62 Å, 1 Cr at 1.98 Å (Si–O–Cr 147°) and 1 Na at 2.44 Å. O3 has 2 Si at 1.66 and 1.67 Å (141° apart) and 2 Na at 2.48 and 2.89 Å. The shortest Na–Si distance is 3.08 Å, Si–Si 3.14 Å, Cr–Cr 3.18 Å, Cr–Si 3.22 Å and Na–Cr 3.25 Å.", "Formation energy: −2.299 eV per atom, from bcc Na (space group Im-3m), antiferromagnetic bcc Cr (space group Im-3m), Si (space group Fd-3m) and O₂ molecules.", "Magnetism: undecided, since the lowest states are too close to rank with confidence. One has opposed spins and no net moment, and the results here are for another, which is ferromagnetic, with a net moment of 3.00 μB per formula unit (μ₀M = 0.312 T). The moments within atomic spheres, whose radii are about 0.4 of each atom's shortest bond and so grow with it, are Cr 2.41 μB.", "This is the lowest state found from 11 collinear starts. On the structure relaxed from parallel spins, rougher runs with fewer k-points give the states these energies in meV per Cr, by the share of Cr–Cr pairs that are opposed: parallel, 0; half at 3.18 Å and half at 5.56 Å, +0.3; all at 3.18 Å and all at 5.56 Å, +0.5; half at 3.18 Å and none at 5.56 Å, +0.6. With each relaxed and with the full k-points, the best other state lies 0.2 meV per Cr higher. The gap depends on the order: in RPBE and on the same k-points, the other state, with opposed spins and no net moment, has a gap that is 0.32 eV wider. The list leaves out further states, from +0.8 up.", "Band gap (RPBE): 1.71 eV, indirect, from the zone-boundary point k = (0.5, 0.5, 0) to a point near k = (0, 0, 0.43). Both edges belong to the majority spin. The least direct gap within one spin is 1.78 eV, at a point near k = (0.02, 0, −0.44). Here k is in the reciprocal axes of the conventional cell."]}, "run_times": {"this_calculation": ["RPBE single point, 9 runs: from 7 s (20 atoms, 30 k-points, light settings) to 19 s (40 atoms, 16 k-points, spin-polarised, light settings) on 4 vCPUs, summing to 2.0 min.", "RPBE single point, 8 runs (spin-polarised): from 4 s (40 atoms, 16 k-points, light settings) to 13 s (20 atoms, 168 k-points) on 16 vCPUs, summing to 60 s.", "RPBE relaxation, 2 runs (20 atoms, spin-polarised): 8 s (45 k-points, 7 steps) and 17 s (168 k-points, 5 steps) on 16 vCPUs (AMD EPYC).", "RPBE single point with band energies, 3 runs (20 atoms, 168 k-points, spin-polarised): from 9 s (bands at 42 k-points) to 19 s (bands at 108 k-points) on 16 vCPUs, summing to 46 s.", "Together these used 43 vCPU-minutes."]}}